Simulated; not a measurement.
{"formula": "W", "space_group": "Pm-3n", "property": "dilute substitutional solute", "of": {"solute": "Co"}, "method": {"name": "r²SCAN supercell, relaxed in a fixed cell and corrected for its strain", "program": "dft", "known_error": "In pure non-magnetic metals, plain r²SCAN missed 22 measured heats of solution by 0.13 eV on average and up to 0.5, 32 changes of volume by 0.6 Å³ and up to 3.8, with transition metals' the worst, and 18 bindings with a vacancy by 0.07 eV and up to 0.2, and all three heats at saturation were 0.3 to 0.7 eV too high."}, "notes": ["One atom of Co took the place of one of W in a supercell of 64 atoms that repeats every 10.1 Å, and the atoms were relaxed in the fixed cell. Each of two unlike sites was calculated.", "No site between the atoms was calculated. Each relaxation kept its starting symmetry, so a lower form with less would have been missed. Zero-point motion and the entropy of vibrations are left out.", "An element's sites are numbered in the order in which the structure lists them.", "The values leave out spin–orbit coupling.", "The remaining notes are on the crystal's structure and ground state.", "A real form can lie above another if it is made at high pressure or temperature. DFT can also misrank two forms, as r²SCAN puts rutile above anatase, and hcp Co above bcc."], "caution": "Some of these results are doubtful; see the notes after them.", "values": {"replaces": "W", "site": ["W", "2a", 0, 0, 0], "heat_of_solution_from_its_element_eV": 0.71, "the_same_with_the_replaced_atom_put_in_its_reference_form_eV": 0.6, "heat_of_solution_at_saturation_eV": null, "change_of_volume_Å3_per_solute_atom": -5.4, "solute_moment_μB": 1.6}, "structure": {"cell": {"a": 5.054}, "sites": [["W", "2a", 0, 0, 0], ["W", "6c", 0.25, 0, 0.5]], "relaxed_in": "r²SCAN", "starting_structure": "a calculated one from the Open Quantum Materials Database"}, "ground_state": {"method": "r²SCAN", "program": "dft", "energy_above_hull_meV_per_atom": 111, "magnetic_order": "none"}, "notes_on_the_results": {"notes": ["Its heat of solution on W1 is 0.60 eV, counted from ferromagnetic fcc Co (space group Fm-3m, lower in r²SCAN than its usual form). It would be 1.17 eV on W2. None of the compounds of Co that were calculated would form first, so the heat at saturation is the same. The higher that is, the less dissolves. The heats in these notes put the replaced atom in its element's reference form, which by this method lies 110 meV per atom below the host. That lowers them by as much, or by more where a compound sets one. r²SCAN puts the magnetic metal Co too low in energy beside many of its compounds, so a heat that is counted from it may be some tenths of an eV too high, above all where the solute loses its moment. The heat at saturation isn't settled for this form of the host, and is only for information.", "Relaxing moves the nearest atoms: 12 W by 0.04 Å inwards on average. By the cell's stress and the host's bulk modulus, each atom of Co would shrink the crystal by 5.4 Å³, or 34% of a mean atom's volume. For the fixed cell's strain, 0.02 eV has been taken off its energy there. The Co has a moment of 1.65 μB. A real solute's may fluctuate or be screened, which this calculation can't show, and its size and heat depend on it. The cell has a net moment of 2.29 μB, along the solute's.", "The remaining notes are on the crystal's structure and ground state.", "The crystal lies 111 meV per atom above another structure of this formula, a measured one (COD 9006486) in space group Im-3m."]}, "run_times": {"this_property": ["Choice of a supercell: 2 s on 16 vCPUs (AMD EPYC).", "r²SCAN single point, 3 runs (8 atoms, 1,024 k-points): 7 to 11 s each on 4 vCPUs (AMD EPYC), summing to 27 s.", "r²SCAN single point, 4 runs (64 atoms, spin-polarised): from 35 s (3×3×3 k-mesh) to 4.8 min (128 k-points) on 16 vCPUs (AMD EPYC), summing to 8.6 min.", "r²SCAN relaxation in a fixed cell, 6 runs (64 atoms, 3×3×3 k-mesh): from 22 s (3 steps) to 1.9 min (spin-polarised, 4 steps) on 16 vCPUs (AMD EPYC), summing to 5.7 min.", "Together these used 3.8 vCPU-hours.", "Its runs, timed or not, include those on the perfect crystal, but not any shared ones behind its elements' energies and its competing phases."]}}